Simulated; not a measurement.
{"guest": "Ga", "face": "CsCl-type RuSi(110)", "about": "Ga in place of Ru, from the face inwards. That bears on whether it gathers at the face of a growing film of RuSi, or is buried in it. The face was cut from the crystal with a = 2.93 Å, with Ru and Si outermost.", "method": "Plane-wave PAW DFT in VASP 6.6.1, with its usual datasets at 450 eV. rev-vdW-DF2 made the structures, from the proposals of the learned potential PET-MAD. RPBE, BEEF-vdW and r²SCAN+rVV10 are single points on those, with all lengths scaled to each one's own lattice. The face is an ideal one, in a small cell with no other defect, and energies are electronic unless they say otherwise. The slab is Ru36Si36, 10.4 Å thick with its lowest 24 atoms held, in a cell of 0.73 nm² by 23.9 Å. Its k-mesh is 3×3 for structures and 4×4 shifted for energies, which are extrapolated from a Gaussian smearing of 0.2 eV, and have a dipole correction. The slab's runs have no spin, and each state was tested for a magnet from one start in rev-vdW-DF2. Against rev-vdW-DF2's, lengths are +0.6% in RPBE, +0.3% in BEEF-vdW, -0.6% in r²SCAN+rVV10. The guest is counted from GaH3 less 3/2 H2, in the gas, and the atom that it replaces from solid Ru, which needn't be in equilibrium with this compound.", "search": "One Ru atom was replaced in each of 3 of its planes. At each site, PET-MAD relaxed 32 starts up to 1.5 Å off the site, and DFT the lowest one or two that stayed within 2.4 Å of it and left the other atoms on theirs. Any structure in which whole planes of the film had slid was set aside, even if lower, since these values are for the unfaulted film. The guest may be lower between the atoms, on top of the face, or where a neighbour has filled the site, none of which is sought here, and nor is any barrier.", "known_errors": ["Our check against measurements, mostly quoted ones, had only lone atoms in pure metals, with no halogen and only two on a lattice site. It added the interstitials' zero-point energies. For the deepest H's energy against the enthalpy of solution in the bulk, in 14 cases (H), rev-vdW-DF2 was off by a mean 0.11 eV (24% of their mean size), and by 21% in the changes between them, which met our mark. The first figure is 42% in RPBE, 52% in BEEF-vdW and 23% in r²SCAN+rVV10. For the face's state against the deepest, beside the enthalpy of segregation, in 15 cases (C, S, Si and H), rev-vdW-DF2 was off by a mean 0.29 eV (23% of their mean size), and by 56% in the changes between them, which missed our mark. The first figure is 25% in RPBE, 25% in BEEF-vdW and 30% in r²SCAN+rVV10. Those on a lattice site were off by 0.70 eV (50%) and 0.75 eV (79%), against measurements that we had marked beforehand as weak.", "In random samples, the differences between a case's states and tops moved by a mean 0.01 eV (1% of their mean size) and at most 0.10 eV, in 174 cases, with two more k-points each way in rev-vdW-DF2. Lone atoms' formation energies then moved by a mean 0.01 eV (1% of their mean size) and at most 0.14 eV, in 171 cases. The Bader charges' grid wasn't tested.", "Our DFT code, a second code with its own datasets, differed on the energies between states and tops by a mean 0.02 eV (1% of their mean size) and at most 0.14 eV, in 122 cases, and in r²SCAN+rVV10 by a mean 0.02 eV (1% of their mean size) and at most 0.15 eV, in 122 cases. It didn't repeat the formation energies.", "On lattice sites, a larger slab moved those differences in rev-vdW-DF2 by a mean 0.11 eV (13% of their mean size) and at most 0.53 eV, in 18 cases, and the formation energies by a mean 0.09 eV (5% of their mean size) and at most 0.59 eV, in 20 cases.", "Between the atoms, a larger slab moved those differences in rev-vdW-DF2 by a mean 0.08 eV (4% of their mean size) and at most 0.37 eV, in 9 cases, and the formation energies by a mean 0.05 eV (4% of their mean size) and at most 0.20 eV, in 9 cases.", "With three times the starts, on the same potential, 1 of 119 states and 1 of 15 tops were new or over 0.05 eV lower."], "sites": [{"site_under_the_outermost_atoms_Å": 0.2, "the_guest_lies": "in the site", "formation_energy_eV": {"rev-vdW-DF2": -0.44, "RPBE": -0.01, "BEEF-vdW": -0.13, "r²SCAN+rVV10": -0.16, "range": "0.43 eV, 232% of their mean size", "signs": "too near zero to tell"}, "energy_over_that_at_4.2_Å_eV": {"rev-vdW-DF2": -2.12, "RPBE": -2.04, "BEEF-vdW": -2.07, "r²SCAN+rVV10": -2.18, "range": "0.14 eV, 7% of their mean size", "signs": "agree"}, "in_rev-vdW-DF2": {"move_off_the_site_Å": 0.65, "height_over_the_clean_face's_outermost_atoms_Å": 0.48, "nearest_neighbours_Å": {"Ru": [2.65, 2.66], "Si": [2.72, 2.72, 2.78, 2.79, 3.06, 3.06]}, "bader_charge_e": 0.36, "largest_move_of_a_film_atom_Å": 0.35, "it_and_its_neighbours_Å": "Ga 0.00 0.00 0.48; Ru -0.89 2.42 -0.12; Ru 0.89 -2.43 -0.12; Si -1.53 -2.20 0.04; Si 1.53 2.21 0.05; Si 2.64 -0.73 0.00; Si -2.64 0.74 0.00; Si 0.49 -1.38 -2.21; Si -0.49 1.38 -2.21"}}, {"site_under_the_outermost_atoms_Å": 2.2, "the_guest_lies": "in the site", "formation_energy_eV": {"rev-vdW-DF2": 0.83, "RPBE": 1.24, "BEEF-vdW": 1.12, "r²SCAN+rVV10": 1.11, "range": "0.41 eV, 38% of their mean size", "signs": "agree"}, "energy_over_that_at_4.2_Å_eV": {"rev-vdW-DF2": -0.85, "RPBE": -0.79, "BEEF-vdW": -0.82, "r²SCAN+rVV10": -0.91, "range": "0.12 eV, 14% of their mean size", "signs": "agree"}, "in_rev-vdW-DF2": {"move_off_the_site_Å": 0.18, "height_over_the_clean_face's_outermost_atoms_Å": -2.03, "nearest_neighbours_Å": {"Ru": [2.59, 2.59, 2.9, 2.9, 2.97, 2.97], "Si": [2.62, 2.62, 2.64, 2.65, 2.7, 2.7, 2.91, 2.91]}, "bader_charge_e": 0.38, "largest_move_of_a_film_atom_Å": 0.41, "it_and_its_neighbours_Å": "Ga 0.00 0.00 -2.03; Ru 1.76 0.64 -0.23; Ru -1.76 -0.63 -0.23; Si -1.48 -2.16 -2.11; Si 1.48 2.16 -2.11; Si -2.54 0.74 -2.11; Si 2.54 -0.74 -2.11; Si 0.51 -1.41 -4.27; Si -0.50 1.42 -4.27; Ru 0.98 -2.72 -2.20; Ru -0.98 2.73 -2.20; Si 0.59 -1.64 0.30; Si -0.59 1.64 0.30; Ru -1.90 -0.67 -4.20; Ru 1.91 0.67 -4.20"}}, {"site_under_the_outermost_atoms_Å": 4.2, "the_guest_lies": "in the site", "formation_energy_eV": {"rev-vdW-DF2": 1.68, "RPBE": 2.02, "BEEF-vdW": 1.94, "r²SCAN+rVV10": 2.02, "range": "0.34 eV, 18% of their mean size", "signs": "agree"}, "in_rev-vdW-DF2": {"move_off_the_site_Å": 0.09, "height_over_the_clean_face's_outermost_atoms_Å": -4.15, "nearest_neighbours_Å": {"Si": [2.61, 2.61, 2.63, 2.63, 2.67, 2.67, 2.68, 2.68], "Ru": [2.75, 2.75, 2.9, 2.9, 2.95, 2.95]}, "bader_charge_e": 0.32, "largest_move_of_a_film_atom_Å": 0.17, "it_and_its_neighbours_Å": "Ga 0.00 0.00 -4.15; Si 1.49 2.14 -4.20; Si -1.49 -2.14 -4.20; Si 2.53 -0.72 -4.20; Si -2.53 0.72 -4.20; Si -0.51 1.42 -6.35; Si 0.51 -1.42 -6.35; Si 0.52 -1.45 -1.96; Si -0.52 1.45 -1.96; Ru -1.87 -0.66 -2.25; Ru 1.87 0.66 -2.25; Ru 0.97 -2.73 -4.23; Ru -0.97 2.73 -4.23; Ru 1.92 0.68 -6.28; Ru -1.92 -0.68 -6.28"}}], "run_times": ["rev-vdW-DF2 single points on a crystal at several volumes in VASP, 2 runs (2 atoms): 370 s each on 16 vCPUs (AMD EPYC).", "RPBE single points on a crystal at several volumes in VASP, 2 runs (2 atoms): 31 to 45 s each on 16 vCPUs (AMD EPYC).", "BEEF-vdW single points on a crystal at several volumes in VASP, 2 runs (2 atoms): 384 to 431 s each on 16 vCPUs (AMD EPYC).", "r²SCAN+rVV10 single points on a crystal at several volumes in VASP, 2 runs (2 atoms): 89 to 132 s each on 16 vCPUs (AMD EPYC).", "a search with the learned potential PET-MAD, 4 runs (72 atoms): 54 to 60 s each on 16 vCPUs (AMD EPYC).", "rev-vdW-DF2 relaxation of a slab in VASP, with the learned potential PET-MAD choosing the steps, 5 runs (72 atoms): 981 to 1,648 s each on 16 vCPUs (AMD EPYC, Intel Xeon).", "rev-vdW-DF2 single point on a slab in VASP, with Bader's charges by critic2, 4 runs (72 atoms): 657 to 1,103 s each on 16 vCPUs (AMD EPYC).", "RPBE, BEEF-vdW and r²SCAN+rVV10 single points on a slab in VASP, 4 runs (72 atoms): 2,678 to 5,631 s each on 16 vCPUs (AMD EPYC, Intel Xeon).", "rev-vdW-DF2 test for spin in VASP, 4 runs (72 atoms): 1,594 to 4,299 s each on 16 vCPUs (AMD EPYC).", "rev-vdW-DF2 relaxation of a molecule, and its single points in four functionals, in VASP, 2 runs (2 to 4 atoms): 132 to 321 s each on 16 vCPUs (AMD EPYC)."]}